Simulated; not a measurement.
{"formula": "CsTlPaBr6", "space_group": "P-31c", "property": "effective masses", "method": {"name": "r²SCAN+rVV10 without spin–orbit coupling or phonons, as the bare bands' conductivity masses, averaged over each edge's carriers at 300 K", "program": "The DFT code and BoltzTraP2 26.3.1"}, "notes": ["A carrier's mass is the harmonic mean over directions.", "The distance to the next band is the least at one k-point, among the states within 0.1 eV of the edge.", "A density-of-states mass is that of one band with both spins which would hold as many carriers.", "The moments are held in their order, which a real crystal may have lost at 300 K. Another order, even of nearly the same energy, can halve or double a heavy mass.", "Values are capped at 50 mₑ. A heavier mass is only rough, and the interpolation's noise can make it far too light.", "In reality an actinide's 5f bands are much changed by spin–orbit coupling and by correlation, which are left out, so the figures for any edge that is made of them are only a rough guide.", "The remaining notes are on the crystal's structure and ground state.", "Few compounds of Pa have been made, so a missing competing phase is likelier than usual.", "A partly filled 5f shell has several states in r²SCAN, and a calculation can end in one that is up to 0.1 eV per atom above the lowest, with another gap and another ranking of the magnetic orders.", "r²SCAN puts the filled 5f levels of protactinium too high and the empty ones too low, so the real gap may be much wider than r²SCAN's, as it was by 1.5 to 2 eV in our tests of three dioxides.", "With spin–orbit coupling a gap in r²SCAN+rVV10 is usually too narrow, so it needn't be nearer the real one than the gap without.", "r²SCAN+rVV10 can choose the wrong magnetic order, or give one to a crystal that really has none."], "caution": "Some of these results are doubtful; see the notes after them.", "structure": {"cell": {"a": 8.546, "c": 11.526}, "sites": [["Cs", "2c", "1/3", "2/3", 0.25], ["Tl", "2b", 0, 0, 0], ["Pa", "2d", "2/3", "1/3", 0.25], ["Br", "12i", 0.0724, 0.3888, 0.6116]], "relaxed_in": "r²SCAN+rVV10", "starting_structure": "a calculated one from the Alexandria database"}, "values": {"electron_mass_mₑ": 11, "electron_masses_by_direction_mₑ": {"in the ab plane": 11, "along c": 13}, "electron_density_of_states_mass_mₑ": 11, "effective_density_of_conduction_states_at_300_K_per_cm3": 9.8e+20, "conduction_bottom_at": "M", "distance_to_the_next_conduction_band_of_its_spin_eV": 0.0, "distance_to_the_conduction_bottom_of_the_other_spin_eV": 0.36, "hole_mass_mₑ": "over 50", "hole_masses_by_direction_mₑ": {"in the ab plane": "over 50", "along c": "over 50"}, "hole_density_of_states_mass_mₑ": 20, "effective_density_of_valence_states_at_300_K_per_cm3": 2.2e+21, "valence_top_at": "Γ", "distance_to_the_next_valence_band_of_its_spin_eV": 0.0, "distance_to_the_valence_top_of_the_other_spin_eV": 2.07}, "ground_state": {"method": "r²SCAN+rVV10", "program": "dft", "energy_above_hull_meV_per_atom": 70, "magnetic_order": "ferromagnetic", "kind_of_order_is_decided_in_this_method": false}, "notes_on_the_results": {"notes": ["Two bands of one spin meet at the conduction bottom, to within 5 meV.", "The valence band comes within 0.02 eV of its top at M too.", "Holes, whose edge lies at Γ: 6800 mₑ in the ab plane and 3100 along c, with a harmonic mean of 4800. Their band comes within 0.02 eV of that edge at M, where the gap counts as direct. Their density-of-states mass, that of one band with both spins which would hold as many carriers as all their valleys do, is 20.0 mₑ. At the edge's own wavevector, the next band of its spin lies 0.01 eV lower. Among the states within 0.1 eV of the edge, that vertical distance falls to zero. The other spin's edge lies about 2.07 eV lower.", "The gap of these bands, 1.20 eV, is well under HSE06's, 3.19, so their edges may be other states than the real ones, or have other shapes.", "The remaining notes are on the crystal's structure and ground state.", "The ground state's moments on protactinium are the spins alone, without the orbital moments that spin–orbit coupling brings. The real moments on protactinium, and their order, may be quite different, or they may vanish.", "The magnetic order is undecided, since the lowest states are too close to rank with confidence. The spins lie 7.6 Å or more apart and hardly couple, so they would be paramagnetic at all but the lowest temperatures."], "on_the_method": {"known_error": "We have no test on magnets or on bands as narrow as its electrons' and holes', whose masses depend strongly on the functional, and whose real carriers often hop as small polarons."}}, "run_times": {"this_property": ["r²SCAN+rVV10 single point with band energies, 5 runs (18 atoms, 81 k-points, spin-polarised): from 19 s (bands at 87 k-points) to 2.7 min (bands at 320 k-points) on 16 vCPUs, summing to 6.9 min.", "BoltzTraP2, band interpolation and Boltzmann transport (18 atoms, 18 bands, 174 irreducible k-points): 6 s on 4 vCPUs (Intel Xeon).", "Together these used 1.9 vCPU-hours."]}}